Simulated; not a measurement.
{"formula": "CsCdInTe3", "space_group": "C2/c", "property": "Bader charges", "method": {"name": "r²SCAN+rVV10, with Bader's analysis of the density", "program": "our DFT code", "known_error": "In our tests on over 100 crystals, our DFT code's and VASP's mean charges of an element differed by 0.01 e in the median, and by about 0.3 e at most, in perchlorates, where our DFT code's match a calculation with all the electrons."}, "notes": ["Sites are numbered by element in the order of the structure's list, and are given only where an element's atoms differ by 0.05 e or more.", "A Bader charge is not an oxidation state: in a salt it's usually smaller, and in an alloy it also counts how the atoms share the space.", "Our own script averages the atoms' charges, and gives any maximum of the density on a bond between two like atoms of a non-metal or metalloid to those atoms.", "The values leave out spin–orbit coupling.", "The remaining notes are on the crystal's structure and ground state.", "The gap in r²SCAN+rVV10 is typically 20 to 30% too narrow, by our tests.", "With spin–orbit coupling a gap in r²SCAN+rVV10 is usually too narrow, so it needn't be nearer the real one than the gap without."], "caution": "The crystal's structure or ground state is in some doubt; see the notes after the results.", "values": {"mean_charges_e": {"Cs": 0.8, "Cd": 0.59, "In": 0.84, "Te": -0.74}, "charges_of_unlike_sites_e": {"Te1": -0.85, "Te2": -0.69, "Te3": -0.67, "Te4": -0.69, "Te5": -0.67, "Te6": -0.85}, "mean_basin_volumes_Å3": {"Cs": 42.0, "Cd": 24.1, "In": 24.4, "Te": 49.7}}, "structure": {"cell": {"a": 12.591, "b": 12.591, "c": 24.51, "beta": 97.37}, "sites": [["Cs", "8f", 0.0814, 0.312, 0.0769], ["Cs", "8f", 0.1679, 0.0628, 0.4232], ["Cd", "4e", 0, 0.4394, 0.25], ["Cd", "4e", 0, 0.9353, 0.25], ["Cd", "8f", 0.2479, 0.3126, 0.75], ["In", "8f", 0.0321, 0.3127, 0.8785], ["In", "8f", 0.2181, 0.0626, 0.6218], ["Te", "8f", 0.0753, 0.1877, 0.5509], ["Te", "8f", 0.097, 0.0727, 0.1792], ["Te", "8f", 0.1179, 0.4482, 0.6791], ["Te", "8f", 0.1324, 0.3021, 0.3208], ["Te", "8f", 0.1532, 0.1771, 0.8209], ["Te", "8f", 0.1746, 0.4376, 0.9492]], "relaxed_in": "r²SCAN+rVV10", "starting_structure": "a measured one from the Crystallography Open Database"}, "ground_state": {"method": "r²SCAN+rVV10", "program": "our DFT code", "energy_above_hull_meV_per_atom": 0, "magnetic_order": "none"}, "notes_on_the_results": {"notes": ["The remaining notes are on the crystal's structure and ground state.", "The ground state's band edges weren't searched for again with spin–orbit coupling, so its gap with that may be too wide."]}, "run_times": {"this_property": ["Our DFT code, r²SCAN+rVV10 single point with Bader charges (48 atoms, 24 k-points): 2.2 min on 16 vCPUs (Intel Xeon)."]}}